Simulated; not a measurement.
{"formula": "Y3TiAl8", "space_group": "R3m", "property": "electric field gradients and quadrupole couplings", "method": {"name": "r²SCAN", "program": "dft", "known_error": "In our tests on 74 crystals, none a known magnet or with a U, 83 quadrupole couplings lay typically 10% from the measured ones, but small ones can be far off, and in four salts with nearly degenerate d orbitals Fe's Mössbauer splittings were mostly 1.6 to 3 times too large."}, "notes": ["The gradients are for atoms at rest. Vzz is the tensor's principal value of largest size. A coupling is the size of eQVzz/h, for the isotope's tabulated quadrupole moment Q (Stone, IAEA, INDC(NDS)-0833, 2021). A site's number counts its element's sites in the structure's order.", "The gradients are those of the magnetic state, whose order, uneven filling of the orbitals or slight distortion can give a site a gradient or an asymmetry that the structure's symmetry forbids. Where it makes a site's atoms differ, the largest is given. An NQR line leaves out the hyperfine field of that order, which would split it.", "The remaining notes are on the crystal's structure and ground state.", "r²SCAN can give a metal moments that are too large, or that the real one lacks, and can choose the wrong order."], "caution": "Some of these results are doubtful; see the notes after them.", "values": {"sites": {"Y1": {"Vzz_1e21_V_per_m2": 0.8, "asymmetry": 0.0}, "Y2": {"Vzz_1e21_V_per_m2": -0.78, "asymmetry": 0.0}, "Y3": {"Vzz_1e21_V_per_m2": -1.03, "asymmetry": 0.0}, "Ti": {"Vzz_1e21_V_per_m2": 0.0}, "Al1": {"Vzz_1e21_V_per_m2": 0.25, "asymmetry": 0.0, "Vzz_axis": "along c", "isotope": "27Al", "quadrupole_coupling_size_MHz": 0.894, "highest_NQR_line_MHz": 0.268}, "Al2": {"Vzz_1e21_V_per_m2": 1.5, "asymmetry": 0.0, "Vzz_axis": "along c", "isotope": "27Al", "quadrupole_coupling_size_MHz": 5.31, "highest_NQR_line_MHz": 1.59}, "Al3": {"Vzz_1e21_V_per_m2": 0.76, "asymmetry": 0.92, "Vzz_axis": "at 32° to its shortest bond (to Al)", "isotope": "27Al", "quadrupole_coupling_size_MHz": 2.7, "highest_NQR_line_MHz": 0.723}, "Al4": {"Vzz_1e21_V_per_m2": 0.91, "asymmetry": 0.96, "Vzz_axis": "at 41° to its shortest bond (to Al)", "isotope": "27Al", "quadrupole_coupling_size_MHz": 3.22, "highest_NQR_line_MHz": 0.856}}}, "structure": {"cell": {"a": 5.452, "c": 26.808}, "sites": [["Y", "3a", 0, 0, 0], ["Y", "3a", 0, 0, 0.1264], ["Y", "3a", 0, 0, 0.5041], ["Ti", "3a", 0, 0, 0.6263], ["Al", "3a", 0, 0, 0.3138], ["Al", "3a", 0, 0, 0.8143], ["Al", "9b", 0.1665, 0.8335, 0.8993], ["Al", "9b", 0.1675, 0.8325, 0.3955]], "relaxed_in": "r²SCAN", "starting_structure": "a calculated one from the Alexandria database"}, "ground_state": {"method": "r²SCAN", "program": "dft", "energy_above_hull_meV_per_atom": 54, "magnetic_order": "antiferromagnetic"}, "notes_on_the_results": {"notes": ["By Löwdin's projections, Al2's p orbital along the axis of Vzz holds 0.65 electrons, and the two across it 0.84 each on average; Al3's p orbital along the axis of Vzz holds 0.68 electrons, and the two across it 0.84 each on average; Al4's p orbital along the axis of Vzz holds 0.67 electrons, and the two across it 0.84 each on average. These counts move charge from anions to cations, so they compare only between sites with like neighbours, and to about 0.03 electron. In our tests an imbalance of under 0.2 electron followed the gradient poorly.", "At Ti, Vzz is under 0.005 in size, and is counted as zero.", "At Y1, Y2 and Y3, a coarser mesh of k-points may change the gradient by up to a quarter, or by 0.04 × 10²¹ V/m² where it is small.", "Where the asymmetry is near 1, Vzz's sign and axis say little."]}, "run_times": {"this_property": ["r²SCAN single point with electric field gradients, 2 runs (24 atoms, spin-polarised): 2.3 min (256 k-points) and 2.6 min (432 k-points) on 16 vCPUs (AMD EPYC).", "r²SCAN single point (24 atoms, 256 k-points, spin-polarised): 1.9 min on 16 vCPUs (AMD EPYC).", "Together these used 1.8 vCPU-hours."]}}